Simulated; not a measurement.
{"formula": "Rb7Au3O2", "space_group": "I4/mmm", "property": "band gap", "method": {"name": "HSE06, without phonons or spin–orbit coupling, but for the values that name the coupling", "program": "dft", "known_error": "In our tests on 150 semiconductors to which it gave 1 to 4 eV, HSE06 missed the measured gap by 0.3 eV on average, and was up to about 1 eV too narrow in ionic ones."}, "notes": ["The change that spin–orbit coupling makes to the gap is from HSE06 made self-consistent with it.", "In our tests on 16 gaps under 4 eV, HSE06 with the coupling was 0.2 eV narrower than measured on average, and it can be 1 eV narrower in an ionic crystal.", "Coordinates of k are in the reciprocal axes of the conventional cell."], "values": {"band_gap_eV": 1.19, "gap_type": "indirect", "valence_top_at": "zone-boundary point k = (0, 0, 1)", "conduction_bottom_at": "zone-boundary point k = (0.5, 0, 0.5)", "least_direct_gap_eV": 1.27, "least_direct_gap_at": "zone-boundary point k = (0.5, 0, 0.5)", "band_gap_with_spin_orbit_eV": 1.14, "least_direct_gap_with_spin_orbit_eV": 1.23}, "structure": {"cell": {"a": 5.498, "c": 28.124}, "sites": [["Rb", "2a", 0, 0, 0], ["Rb", "4e", 0, 0, 0.1932], ["Rb", "8g", 0, 0.5, 0.0958], ["Au", "2b", 0, 0, 0.5], ["Au", "4e", 0, 0, 0.3188], ["O", "4e", 0, 0, 0.099]], "relaxed_in": "r²SCAN", "starting_structure": "a calculated one from the Alexandria database"}, "ground_state": {"method": "r²SCAN", "program": "dft", "energy_above_hull_meV_per_atom": 19, "band_gap_eV": 0.45, "band_gap_with_spin_orbit_eV": 0.4, "magnetic_order": "none"}, "run_times": {"this_property": ["HSE06 single point with band energies, 2 runs (12 atoms): 15 s (9 k-points, bands at 2 k-points) and 38 s (49 k-points, bands at 4 k-points) on 16 vCPUs (Intel Xeon).", "HSE06+SOC single point with band energies (12 atoms, 9 k-points, bands at 2 k-points): 44 s on 16 vCPUs (AMD EPYC).", "Together these used 26 vCPU-minutes."]}}